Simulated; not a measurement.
{"formula": "Li3CuF7", "space_group": "Cm", "property": "refractive index and optical absorption", "method": {"name": "r²SCAN by independent particles, moved to HSE06's gap, without excitons, local fields, phonons or spin–orbit coupling", "program": "dft", "known_error": "We have no test on magnets, and in our tests on 54 other crystals with direct gaps over 1.2 eV, it missed the refractive index measured below the gap by 3% on average."}, "notes": ["HSE06 can hold up moments and open a false gap in a compound of more than divalent copper that is really a metal.", "The onsets share the error of HSE06's gap. In our tests on 44 magnetic insulators of 3d metals, HSE06 missed the measured gap, mostly an edge of absorption, by 0.7 eV on average, and was usually too wide.", "The remaining notes are on the crystal's structure and ground state.", "r²SCAN can choose the wrong magnetic order, or give one to a crystal that really has none."], "caution": "Some of these results are doubtful; see the notes after them.", "values": {"refractive_index_at_long_wavelengths": 2.52, "electronic_permittivity": 6.33, "refractive_index_at_589_nm": 1.7, "refractive_index_at_589_nm_by_polarisation": {"along b": 1.56, "perpendicular to the ab plane": 1.63, "along a": 2.0}, "birefringence_at_long_wavelengths": 1.385, "birefringence_at_589_nm": 0.44, "abbe_number": null, "onset_of_direct_absorption_at_1_per_μm_eV": 0.99, "onset_above_band_gap_eV": 0.08, "onset_of_direct_absorption_at_10_per_μm_eV": 1.03, "direct_absorption_at_589_nm_per_μm": 8.8, "efficiency_of_an_ideal_solar_cell_0.5_μm_thick_by_direct_absorption_percent": 27.9}, "structure": {"cell": {"a": 7.294, "b": 6.627, "c": 5.248, "beta": 109.46}, "sites": [["Li", "2a", 0, 0, 0], ["Li", "4b", 0.1372, 0.2339, 0.532], ["Cu", "2a", 0.4861, 0, 0.8778], ["F", "2a", 0.0279, 0, 0.3556], ["F", "2a", 0.2256, 0, 0.879], ["F", "2a", 0.7238, 0, 0.7917], ["F", "4b", 0.0601, 0.3084, 0.1287], ["F", "4b", 0.412, 0.1954, 0.6218]], "relaxed_in": "r²SCAN", "starting_structure": "a calculated one from the Alexandria database"}, "ground_state": {"method": "r²SCAN", "program": "dft", "energy_above_hull_meV_per_atom": 73, "magnetic_order": "antiferromagnetic", "kind_of_order_is_decided_in_this_method": false}, "notes_on_the_results": {"notes": ["Every transition is moved up by 0.55 eV, which makes the least direct gap 0.99 eV, as in HSE06. The band gap in HSE06 is 0.91 eV, and without phonons nothing is absorbed between the two.", "The transition across r²SCAN's least direct gap is weak: its Kane energy 2|p|²/m is 0.06 eV, as a mean over polarisations. No transition at that point up to 3.0 eV higher has a mean Kane energy of 1 eV. But absorption is strong just above that gap, so the transition across the least direct gap doesn't describe the edge.", "Some polarisation reaches 1 per μm at 0.99 eV, and at 1.83 eV all of them do, a spread of 0.84 eV. The first polarisation lies along b and the last along a, 90° apart.", "Up to 8 eV, the mean ε₂, smoothed by 0.1 eV, has 6 peaks, of which the lowest in energy and the most prominent are 9.5 at 1.4 eV, 4.5 at 2.5 eV, 2.5 at 4.7 eV and 3.3 at 5.4 eV.", "Light of 589 nm lies above the direct gap, so the index there is the real part of a complex one, which we haven't tested and which can change fast with the wavelength. The mean index rises by 0.5677 from 656 to 486 nm, for an Abbe number of 1.2, which doesn't count, since the crystal absorbs at or near those wavelengths.", "Sunlight (AM1.5G) offers 52.1 mA/cm² above the band gap of 0.91 eV, of which a film 500 nm thick on a mirror, with no reflection at its front, absorbs 48.8 by direct transitions. With only the radiative loss of a perfect absorber with that gap, a film's efficiency would be 27.9%. That is as uncertain as the absorption near the edge.", "The shift exceeds the gap that it corrects, so the strength of the absorption near the edge is uncertain. Where that absorption is strong, the index is uncertain too, even at long wavelengths. In a magnet one shift for all transitions is crude, and those within an ion's own shell, which colour many such crystals, are missing.", "The remaining notes are on the crystal's structure and ground state.", "The magnetic order is undecided, since the lowest states are too close to rank with confidence.", "Without a U, the gap in r²SCAN of a compound with moments on an open d shell can be several times too narrow."]}, "run_times": {"this_property": ["HSE06 single point with band energies, 3 runs (22 atoms, 36 k-points, spin-polarised): from 78 s (bands at 5 k-points) to 97 s (bands at 7 k-points) on 16 vCPUs (Intel Xeon), summing to 4.5 min.", "PBEsol+U single point, 6 runs (22 atoms, 12 k-points, spin-polarised): 15 to 20 s each on 4 vCPUs (Intel Xeon), summing to 1.8 min.", "PBEsol+U search for the lowest filling of the orbitals (22 atoms, 12 k-points, spin-polarised, light settings): 30 s on 4 vCPUs (Intel Xeon).", "r²SCAN single point with independent-particle optics (22 atoms, 160 k-points, 134 bands, k·p interpolation between the k-points, spin-polarised): 82 s on 16 vCPUs (Intel Xeon).", "r²SCAN single point with independent-particle optics (22 atoms, 160 k-points, 1 k-point for the optics, 25 empty bands, spin-polarised): 76 s on 16 vCPUs (Intel Xeon).", "Together these used 2.1 vCPU-hours."]}}